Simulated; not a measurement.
{"film": "Mo", "face": "Mo(110)", "precursor": "Mo(acac)3", "co_reactants": ["O3", "H2"], "abbreviations": {"Hacac": "acetylacetone (enol), C5H8O2", "acac": "acetylacetonate, C5H7O2"}, "about": "A calculated cycle of thermal atomic layer deposition (ALD), in growth on one face of the film itself, so it says nothing of nucleation on another material. Its values are calculated, and use a measurement only where they say so. The precursor and the process may never have been tried, and volatility wasn't calculated. * marks an adsorbed species, (g) a gas and (s) a solid. Formulas show which atoms are joined, and no multiple bonds.", "caveat": "In rev-vdW-DF2's tests of this slab with Cl, CO and an adatom, a finer k-mesh than the energies' moved an energy of adsorption by up to 0.03 eV (1.5%), a wider cell (where the site was the same) by 0.02 eV (0.8%), and more held layers by 0.02 eV (0.9%), where the percentages are of those energies' mean size.", "series": ["Thermal ALD on Mo(110) with O3 and then H2, in which the metal's precursor changes", "Thermal ALD on Mo(110) from Mo(acac)3, in which the co-reactant changes", "Thermal ALD from Mo(acac)3 and O3 and then H2, in which the film or its face changes"], "conditions": "Mo(acac)3 at 10 Pa for 2 s, then O3 at 100 Pa for 10 s, then H2 at 100 Pa for 10 s, each followed by 5 s in vacuum.", "method": {"slab": "The slab was cut from the crystal at rev-vdW-DF2's lattice (a = 3.149 Å), and is 6.7 Å thick, with its lowest 50% of atoms held.", "dft": "Plane-wave PAW DFT in our DFT code. Each adsorbed fragment and each step was calculated alone on a slab about 11 to 14 Å wide. Learned potentials proposed poses and paths, and rev-vdW-DF2 gave the structures and the adsorbates' harmonic vibrations. r²SCAN+rVV10, optB88-vdW and RPBE are single points on those. optB88-vdW is close kin to rev-vdW-DF2, so their agreement shows little. RPBE has no dispersion, and can leave a molecule unbound on those structures, which acts as a false barrier to its landing, so its kinetics means little for bulky precursors.", "network": "The steps were listed by rule: the loss of each ligand, the scissions of small fragments, chosen transfers of H and of ligands, and the ways to volatile products. A step outside that list may be faster. A metal complex or silane that any of our cycles doses is taken only in the pose in which it lands, even where a step makes it on the face. Some have a form that is lower by 0.2 to about 2 eV, so such a step can be far too slow. A larger ligand breaks down only by the one or two routes that a rough search with the learned potential PET-MAD found easiest, and takes H in one order. That choice matters: for one Ru precursor, adding other cycles' carbon fragments cut the growth 7 to 600 times, and the precursor's own deposition thousands of times.", "rates": "Harmonic transition-state theory, on the adsorbates' own modes less a saddle's lowest, with those under 50 cm⁻¹ raised to that, and ideal gases with their full entropy. There's no tunnelling, and equivalent paths count once. Diffusion and a molecule's landing in its adsorbed state are assumed to have no barrier. An atom joins or leaves a solid, with no barrier, as a bare adatom. On a flat face a lone one usually lies well above the solid, so the last ligand may leave more easily at a real step or island. A metal atom can also do so with one of the face's O, as at a kink, and in a further run with one halogen. Either can give etching, which may or may not be real. Where DFT's layers of a compound film's own elements, or of Al or Zn, gather into islands, atoms also pass straight between those and the solids, which can speed etching as well as growth, though a step's values are a lone adatom's. Other atoms first have to leave theirs.", "simulation": "Our own mean-field rate equations, with 15 sites a nm² and nothing fitted to measurements, ran from the clean face for up to 100 cycles. Residues can go on building up for thousands, so even a growth that isn't marked as still changing may later fall, or stop. By-products never return, one with a metal, Si or B but no C or H leaves no faster than its vapour pressure in that functional allows (where it isn't also a reactant, and the calculated solids and 100 Pa of O2 can make it up; RPBE's is often many powers of ten above the others', and can give false etching), and the face keeps its structure. In a cycle, residues stay on top and block the face, and a solid that their chemical potentials favour is only noted. The precursor was also run by itself, on the steps that all its cycles on this face share, and once more with its metal's carbides, nitrides, oxides and phosphides free to grow and one atomic layer of the film within reach. Any carbon of its own can also become graphite, with no barrier, in a third such run, and in no other. In those three its own O, and its N except on a nitride, are crowded as its other fragments are. No other solid has a surface of its own, so the model can miss the growth of an oxide that ends a real window. The cycles ended sooner only where they repeated exactly, or were very slow to integrate. Any others are marked as still changing if their deposit varied by over 5% plus 0.005 atoms a nm² in the last 30, unless they swing. A swing's mean can depend on the time steps. Bare foreign adatoms that are under 1e-20 a site name no solid, unless the face also holds islands of them, or bare carbon chains.", "crowding": "A fragment's binding weakens as in DFT's layers of it, or of one with the same two or more atoms other than H, and steeply beyond the densest, which a small cell can make too sharp for a large ligand. Any other, and NH3, is raised by the layer's spreading pressure times its van der Waals footprint, and if it's volatile by at most its binding. Any attraction in DFT's layers is left out, unless single atoms gather into islands. A gas with a calculated vapour pressure counts as volatile above 1e-4 Pa, a sharp switch that can itself start or stop the growth. Only this cycle's own layers lend their curves, so another cycle on this face may crowd the same fragment differently. A molecule that may lie on top of the layer takes almost no room, so one that evaporates slowly can pile up past a layer. A metal complex's saddle is raised as its reactants are, and any other by the mean of its two sides. There are no hydrogen bonds between unlike species, so NH3 and H2O are hindered too much. In 5678 of our rev-vdW-DF2 calculations of a fragment or a saddle in a layer of another, made after this rule was chosen, the mean rise was 0.52 eV, and 0.80 eV by this rule, whose mean error was 0.50 eV (77% of the rises' mean size). 40% of those layers were of O, CO, Cl or F, and 75% on pure metals. A full layer can jam, since a step's products need their whole size in it, which can give a false lack of growth. Growth can be very sensitive to those sizes: making one residue 7% smaller cut one cycle's a hundredfold, and giving fragments that differ only in H their own sizes, in place of one, moved some onsets by over 200 K, in several functionals alike. The model also assumes that H crowds only H, that bare metal atoms crowd only each other, that a co-reactant's own O, N, halogen, Si, B, Al or Zn species crowd only each other (but for O beside a halide or oxide precursor), and that all the rest crowd each other. In DFT's layers those groups do crowd each other. The assumption stands in for a real layer's defects and for reactions on top of it, so the groups' amounts can add up to more than a real face holds. One further run has a single group. Where a layer was calculated in two cells, and its lone fragment binds more strongly in the wider one than in the narrower, that gain is left out, as is any smaller repulsion."}, "checks_against_measurements": ["This model missed our pass mark against published processes (70% of each outcome right, and temperatures within 50 K, better than guessing their median and 75% in order). So did an earlier version, whose cases guided its changes. It ran at its own doses, on flat faces, and is fitted to no case, but wasn't built blind to any. Growth counted, self-limited or not, at any temperature that the paper tried, unless one foreign solid stayed favoured. The figures are rev-vdW-DF2's. Its new cases are too few for a pass. Of 6 processes that grew the metal, it grew it in 3, but all of those are just old cases with one more dose. In 6 that grew an oxide or a nitride, it grew no metal, but nothing else either. For 7 precursors, its temperatures of decomposition were a mean 219 K from the published ones (42% of the absolute temperature; +162 K with its sign), or 120 K (23%; +40 K) if their carbon can become graphite, against 85 K for guessing their median. Many of the published ones are only upper bounds, and one is disputed. On the old cases, which are no test of the changes, it grew the metal in 19 of the 24 that did (RPBE in 4, and rev-vdW-DF2 in 2 if every adsorbate crowds every other), and wrongly in 3 of the 11 that didn't. It was off by 78 K (16%; +58 K) in 18 lowest reported temperatures of growth, against 47 K for guessing, and by 267 K (50%; +255 K) in 8 of decomposition, or 126 K (24%; +37 K) with graphite, against 86 K. Temperatures outside 50 to 650 °C count as those ends, and without graphite 9 of the 15 precursors didn't decompose below 650 °C. Most of the processes that grew the metal burn the ligands of Ru, Rh or Ir, and none confirms the model's growth from a chloride, or of a silicide or an aluminide.", "Against the tabulated enthalpies of 26 whole reactions of 12 precursors (halides, carbonyls and RuO₄), for each molecule of precursor, the mean absolute error was 1.57 eV (47% of the mean size) in rev-vdW-DF2, 1.59 (47%) in r²SCAN+rVV10, 1.94 (57%) in optB88-vdW and 1.76 (52%) in RPBE. Every one was too far uphill in every method, so the methods' spread doesn't show this error. VASP repeated three of them in all but RPBE, and was a further 0.05 to 0.36 eV uphill (2% to 13% of the error). In rev-vdW-DF2, 93 differences between them of over 0.3 eV (5.1 on average) were 15% off, and 95% had the right sign. So rev-vdW-DF2 missed our pass mark (0.5 eV and 15%). For 3 that burn two precursors' ligands, the mean absolute error was 5.53 eV (8.9% of the mean size) in rev-vdW-DF2, 4.46 (7.1%) in r²SCAN+rVV10, 5.67 (9.1%) in optB88-vdW and 4.88 (7.8%) in RPBE. So rev-vdW-DF2 missed our pass mark (the same).", "Against 15 barriers of small molecules on Ru, Rh, Ir and NiAl, derived from measurements (three are those of functionals that match molecular beams, one of them RPBE), the mean absolute error was 0.41 eV (46% of the mean size) in rev-vdW-DF2, 0.50 (55%) in r²SCAN+rVV10, 0.35 (39%) in optB88-vdW and 0.16 (18%) in RPBE. On average rev-vdW-DF2 put the 7 from the gas 0.56 eV (77%) too low, the 5 splittings on the surface 0.29 eV (31%) too low and the 3 recombinations 0.28 eV (22%) too high. In rev-vdW-DF2, 29 differences between them of over 0.2 eV (0.87 on average) were 58% off, and 86% had the right sign. So rev-vdW-DF2 missed our pass mark (0.2 eV and 25%, with differences under 50% off and 85% right in sign). RPBE met it. Trends between faces are barely tested. No measured case had a halogen, a precursor or a large ligand, or was on Mo or a silicide.", "Against 9 binding energies of H, O and small molecules on Ru, Rh and Ir, derived from measurements, the mean absolute error was 0.33 eV (29% of the mean size) in rev-vdW-DF2, 0.49 (43%) in r²SCAN+rVV10, 0.33 (29%) in optB88-vdW and 0.29 (25%) in RPBE. In rev-vdW-DF2, all of them were too strong. RPBE's error is mostly that of NH₃ and two alkanes, which it binds too weakly or not at all. In rev-vdW-DF2, 7 differences between them of over 0.2 eV (0.61 on average) were 25% off, and 100% had the right sign. So rev-vdW-DF2 missed our pass mark (0.2 eV and 25%, with differences under 50% off and 85% right in sign). Trends between faces are barely tested. No measured case had a halogen, a precursor or a large ligand, or was on Mo or a compound."], "this_network": {"fragments": 93, "steps": {"with a saddle": 162, "with no saddle on their lowest proposed path": 1, "with an estimated top": 8, "dropped, since a fragment of theirs falls apart by itself": 1}, "layers": 11}, "how_steps_are_given": "Each functional's list is the reaction energy and the barrier (electronic, in eV), and log10 of the rate constant per second at 200, 300 and 400 °C. All are for the bare face, and count from reactants that lie apart, so crowding changes them. A rate is the constant times each reactant's coverage, and a landing's is for one site at its dose's pressure. The bonds and the prefactor are rev-vdW-DF2's, and the prefactor goes with the electronic barrier at 300 °C. The lists of fastest steps rank only scissions, chosen transfers and desorption, and not additions or most other reverse steps, which may be faster.", "cycle": {"simulation": "rev-vdW-DF2's at 375 °C", "outcome": "self-limited growth, with solid MoO2 favoured", "its last cycle's balance for each Mo atom, to two figures, without traces but with side reactions, which an endless supply of gas can make huge": "Mo(acac)3(g) + 1.5e+07 O3(g) → Mo(s) + 9.2 CO2(g) + 5.8 CO(g) + 9.3 H2(g) + 2.2e+07 O2(g) + 1.2 H2O(g)", "route": "One closed route along that cycle's net flows, for one unit of Mo. Others run beside it, so its net reaction needn't be the balance. On balance this route takes up no H2.", "net": {"reaction": "Mo(acac)3(g) + 6 O3(g) → Mo(s) + 9 CO2(g) + 6 CO(g) + 21/2 H2(g)", "electronic energy, and free energy at 200, 300 and 400 °C with each gas at 1 bar, in eV": {"rev-vdW-DF2": [-32.72, -46.8, -49.28, -51.77], "r²SCAN+rVV10": [-33.34, -47.42, -49.9, -52.39], "optB88-vdW": [-33.32, -47.4, -49.88, -52.37], "RPBE": [-35.21, -49.29, -51.77, -54.26]}, "agreement": "The functionals agree on the sign at 300 °C, where they differ by up to 2.49 eV, or 5% of its mean size.", "by_other_methods": {"about": "Enthalpy at 298 K, partly from measurement. The gases and the solid's free atoms are in each method, in Gaussians, with rev-vdW-DF2's vibrations. The atoms condense by their elements' measured enthalpies of sublimation (CRC Handbook, 2000), and a compound forms from its elements in rev-vdW-DF2. It has no spin–orbit coupling, whose lowering of a heavy atom would put deposition further downhill. No rate or simulation uses it. Against the tabulated enthalpies of 12 reductions of gaseous halides and oxides by H₂, the mean absolute error was 0.46 eV (20% of the mean size) in ωB97M-V, 0.55 (23%) in ωB97M(2) and 0.35 (15%) in CCSD(T). So ωB97M-V missed our pass mark (0.5 eV and 15%). On the 26 reactions by which the slabs' methods were checked, the mean absolute error was 0.72 eV (21% of the mean size) in ωB97M-V, 0.85 (25%) in ωB97M(2) and 0.32 (9.4%) in CCSD(T). On the 3 that burn ligands, the mean absolute error was 1.68 eV (2.7% of the mean size) in ωB97M-V, 1.68 (2.7%) in ωB97M(2) and 0.32 (2.1%) in CCSD(T) (on the 1 that gave a value). No scored case had Rh or Ir.", "enthalpy_at_25_°C_eV": {"ωB97M-V": -41.22, "ωB97M(2)": -41.45}}}, "doses": [{"dose": "Mo(acac)3", "sum": "Mo(acac)3(g) → Mo(s) + 6 CO(g) + 21/2 H2(g) + 9/2 C2*", "steps": [{"step": "Mo(acac)3(g) → Mo(acac)3*", "rev-vdW-DF2": [-6.83, 0.0, 3.6, 3.6, 3.5], "r²SCAN+rVV10": [-7.29, 0.0, 3.6, 3.6, 3.5], "optB88-vdW": [-6.5, 0.0, 3.6, 3.6, 3.5], "RPBE": [-1.99, 0.0, 3.6, 3.6, 3.5]}, {"step": "Mo(acac)3* → Mo(CH3C(O)CC(CH3)O)(acac)2* + H*", "rev-vdW-DF2": [-0.32, 0.64, 7.8, 8.9, 9.7], "r²SCAN+rVV10": [-0.18, 0.88, 5.3, 6.8, 7.9], "optB88-vdW": [-0.25, 0.65, 7.8, 8.9, 9.6], "RPBE": [0.04, 0.63, 8.0, 9.0, 9.7], "bonds_at_the_saddle": "C–H 1.50 Å", "log10_prefactor": 14.5}, {"step": "Mo(CH3C(O)CC(CH3)O)(acac)2* → Mo(acac)2* + CH3C(O)CC(CH3)O*", "rev-vdW-DF2": [-1.32, 6.5, 7.7, 8.6], "r²SCAN+rVV10": [-1.39, 0.68, 6.3, 7.6, 8.4], "optB88-vdW": [-1.18, 6.6, 7.8, 8.6], "RPBE": [-1.12, 0.83, 4.7, 6.2, 7.3], "bonds_at_the_saddle": "Mo–O 2.87 Å", "log10_prefactor": 13.5}, {"step": "Mo(acac)2* → Mo(CH3C(O)CC(CH3)O)(acac)* + H*", "rev-vdW-DF2": [-0.6, 1.2, 1.7, 3.7, 5.2], "r²SCAN+rVV10": [-0.6, 1.31, 0.5, 2.8, 4.4], "optB88-vdW": [-0.62, 1.22, 1.4, 3.5, 5.0], "RPBE": [-0.77, 1.02, 3.5, 5.3, 6.5], "bonds_at_the_saddle": "C–H 1.55 Å", "log10_prefactor": 14.3}, {"step": "Mo(CH3C(O)CC(CH3)O)(acac)* → Mo(acac)* + CH3C(O)CC(CH3)O*", "note": "Its top is the highest of several saddles.", "rev-vdW-DF2": [0.39, 1.7, -4.2, -1.1, 1.1], "r²SCAN+rVV10": [0.46, 1.79, -5.2, -1.9, 0.4], "optB88-vdW": [0.27, 1.67, -3.9, -0.9, 1.3], "RPBE": [-0.14, 1.63, -3.4, -0.5, 1.6], "bonds_at_the_saddle": "Mo–O 2.73 Å", "log10_prefactor": 13.8}, {"step": "Mo(acac)* → Mo(CH3C(O)CC(CH3)O)* + H*", "rev-vdW-DF2": [-0.36, 0.57, 8.2, 9.1, 9.8], "r²SCAN+rVV10": [-0.4, 0.6, 8.0, 8.9, 9.6], "optB88-vdW": [-0.37, 0.59, 8.0, 8.9, 9.6], "RPBE": [-0.41, 0.54, 8.5, 9.4, 10.0], "bonds_at_the_saddle": "C–H 1.59 Å", "log10_prefactor": 14.2}, {"step": "Mo(CH3C(O)CC(CH3)O)* → Mo* + CH3C(O)CC(CH3)O*", "rev-vdW-DF2": [-0.32, 0.53, 7.0, 8.0, 8.6], "r²SCAN+rVV10": [-0.32, 0.54, 6.9, 7.9, 8.6], "optB88-vdW": [-0.3, 0.52, 7.1, 8.1, 8.7], "RPBE": [-0.23, 0.62, 6.1, 7.2, 8.0], "bonds_at_the_saddle": "Mo–O 2.61 Å", "log10_prefactor": 12.6}, {"step": "CH3C(O)CC(CH3)O* → CH3C(O)CC(CH2)O* + H*", "times": "3", "rev-vdW-DF2": [-0.19, 0.65, 6.6, 7.6, 8.3], "r²SCAN+rVV10": [-0.31, 0.61, 7.1, 8.0, 8.6], "optB88-vdW": [-0.15, 0.73, 5.9, 7.0, 7.8], "RPBE": [0.01, 0.84, 4.6, 6.0, 6.9], "bonds_at_the_saddle": "C–H 1.45 Å", "log10_prefactor": 13.4}, {"step": "CH3C(O)CC(CH2)O* → CH3C(O)CC(CH)O* + H*", "times": "3", "rev-vdW-DF2": [-0.21, 0.84, 5.2, 6.5, 7.4], "r²SCAN+rVV10": [-0.36, 0.84, 5.3, 6.5, 7.4], "optB88-vdW": [-0.07, 0.99, 3.6, 5.2, 6.3], "RPBE": [0.0, 0.99, 3.6, 5.2, 6.3], "bonds_at_the_saddle": "C–H 1.62 Å", "log10_prefactor": 13.9}, {"step": "CH3C(O)CC(CH)O* → CH2C(O)CC(CH)O* + H*", "times": "3", "rev-vdW-DF2": [0.01, 0.87, 5.1, 6.4, 7.4], "r²SCAN+rVV10": [-0.07, 0.91, 4.7, 6.1, 7.1], "optB88-vdW": [0.07, 0.96, 4.2, 5.7, 6.7], "RPBE": [0.18, 1.0, 3.7, 5.3, 6.4], "bonds_at_the_saddle": "C–H 1.51 Å", "log10_prefactor": 14.1}, {"step": "CH2C(O)CC(CH)O* → CH2C(O)CC(C)O* + H*", "times": "3", "rev-vdW-DF2": [-0.36, 5.1, 6.4, 7.3], "r²SCAN+rVV10": [-0.43, 0.86, 4.4, 5.8, 6.9], "optB88-vdW": [-0.36, 0.82, 4.8, 6.2, 7.1], "RPBE": [-0.34, 0.81, 4.9, 6.3, 7.2], "bonds_at_the_saddle": "C–H 1.52 Å", "log10_prefactor": 13.4}, {"step": "CH2C(O)CC(C)O* → CH2C(C)O* + CCO*", "times": "3", "rev-vdW-DF2": [-0.4, 0.64, 7.0, 8.2, 9.1], "r²SCAN+rVV10": [-0.35, 0.83, 5.0, 6.5, 7.6], "optB88-vdW": [-0.44, 0.59, 7.6, 8.7, 9.5], "RPBE": [-0.71, 0.3, 10.7, 11.2, 11.7], "bonds_at_the_saddle": "C–C 1.93 Å", "log10_prefactor": 13.8}, {"step": "CH2C(C)O* → CHC(C)O* + H*", "times": "3", "rev-vdW-DF2": [0.09, 1.0, 4.0, 5.5, 6.7], "r²SCAN+rVV10": [0.02, 1.05, 3.5, 5.2, 6.3], "optB88-vdW": [0.2, 1.1, 2.9, 4.6, 5.9], "RPBE": [0.22, 1.14, 2.5, 4.4, 5.6], "bonds_at_the_saddle": "C–H 1.67 Å", "log10_prefactor": 14.4}, {"step": "CHC(C)O* → CCO* + CH*", "times": "3", "rev-vdW-DF2": [-0.78, 0.52, 7.9, 8.9, 9.5], "r²SCAN+rVV10": [-0.86, 0.51, 8.0, 8.9, 9.6], "optB88-vdW": [-0.8, 0.52, 7.9, 8.8, 9.5], "RPBE": [-0.98, 0.49, 8.2, 9.1, 9.7], "bonds_at_the_saddle": "C–C 1.98 Å", "log10_prefactor": 13.4}, {"step": "CCO* → CO* + C*", "times": "6", "rev-vdW-DF2": [-0.3, 0.84, 4.9, 6.4, 7.5], "r²SCAN+rVV10": [-0.37, 0.89, 4.4, 6.1, 7.2], "optB88-vdW": [-0.3, 5.4, 6.9, 7.9], "RPBE": [-0.23, 0.64, 7.0, 8.2, 9.1], "bonds_at_the_saddle": "C–C 1.78 Å", "log10_prefactor": 13.9}, {"step": "CO* → CO(g)", "times": "6", "rev-vdW-DF2": [1.97, 1.97, -4.7, -1.1, 1.4], "r²SCAN+rVV10": [2.17, 2.17, -6.7, -2.8, -0.1], "optB88-vdW": [1.91, 1.91, -4.0, -0.5, 1.8], "RPBE": [1.45, 1.45, 0.9, 3.5, 5.3], "log10_prefactor": 16.2}, {"step": "CH* → C* + H*", "times": "3", "rev-vdW-DF2": [-0.01, 1.11, 2.3, 4.2, 5.5], "r²SCAN+rVV10": [-0.03, 1.18, 1.5, 3.5, 4.9], "optB88-vdW": [0.04, 1.17, 1.6, 3.6, 5.0], "RPBE": [0.16, 1.24, 0.9, 3.0, 4.5], "bonds_at_the_saddle": "C–H 1.53 Å", "log10_prefactor": 13.9}, {"step": "2 C* → C2*", "times": "9/2", "rev-vdW-DF2": [-0.13, 1.65, -4.3, -1.3, 0.9], "r²SCAN+rVV10": [-0.1, 1.72, -5.0, -1.9, 0.4], "optB88-vdW": [-0.21, 1.57, -3.5, -0.6, 1.4], "RPBE": [-0.35, 1.39, -1.5, 1.1, 2.8], "bonds_at_the_saddle": "C–C 2.06 Å", "log10_prefactor": 13.2}, {"step": "2 H* → H2*, with no saddle by assumption", "times": "21/2", "note": "Many starts of H2* fell apart as they relaxed on the learned potential PET-MAD, so the simulation lets it split and rejoin with no saddle, beside any path that has one. DFT didn't test that.", "reaction_energy_eV": {"rev-vdW-DF2": 1.01, "r²SCAN+rVV10": 1.13, "optB88-vdW": 0.99, "RPBE": 0.95}}, {"step": "H2* → H2(g)", "times": "21/2", "rev-vdW-DF2": [0.4, 0.4, 10.5, 11.1, 11.6], "r²SCAN+rVV10": [0.49, 0.49, 9.5, 10.3, 10.9], "optB88-vdW": [0.35, 0.35, 11.0, 11.6, 11.9], "RPBE": [0.21, 0.21, 12.6, 12.8, 13.0], "log10_prefactor": 14.7}, {"step": "Mo* → Mo(s)", "reaction_energy_eV": {"rev-vdW-DF2": -1.12, "r²SCAN+rVV10": -1.18, "optB88-vdW": -1.03, "RPBE": -0.99}}]}, {"dose": "O3", "sum": "6 O3(g) + 9/2 C2* → 9 CO2(g)", "steps": [{"step": "O3(g) → 3 O*", "times": "6", "note": "No minimum was found for O3*, whose pieces stand for it.", "rev-vdW-DF2": [-14.06, 0.0, 5.1, 5.0, 5.0], "r²SCAN+rVV10": [-15.0, 0.0, 5.1, 5.0, 5.0], "optB88-vdW": [-14.25, 0.0, 5.1, 5.0, 5.0], "RPBE": [-12.78, 0.0, 5.1, 5.0, 5.0]}, {"step": "C2* + O* → CCO*", "times": "9/2", "rev-vdW-DF2": [2.17, 2.7, -15.2, -10.2, -6.7], "r²SCAN+rVV10": [2.36, 2.87, -17.0, -11.7, -8.0], "optB88-vdW": [2.22, 2.74, -15.7, -10.6, -7.0], "RPBE": [1.98, 2.7, -15.2, -10.2, -6.7], "bonds_at_the_saddle": "C–O 1.58 Å", "log10_prefactor": 13.5}, {"step": "CCO* → CO* + C*", "times": "9/2", "values": "as above"}, {"step": "C* + O* → CO*", "times": "9/2", "rev-vdW-DF2": [1.73, 2.56, -13.8, -9.0, -5.7], "r²SCAN+rVV10": [1.88, 2.79, -16.1, -11.0, -7.4], "optB88-vdW": [1.71, 2.54, -13.5, -8.8, -5.5], "RPBE": [1.4, 2.42, -12.3, -7.8, -4.7], "bonds_at_the_saddle": "C–O 1.88 Å", "log10_prefactor": 13.5}, {"step": "CO* + O* → CO2*", "times": "9", "rev-vdW-DF2": [1.47, 1.74, -5.9, -2.7, -0.4], "r²SCAN+rVV10": [1.56, 1.86, -7.2, -3.8, -1.3], "optB88-vdW": [1.51, 1.76, -6.1, -2.8, -0.5], "RPBE": [1.58, 1.77, -6.2, -2.9, -0.6], "bonds_at_the_saddle": "C–O 1.66 Å", "log10_prefactor": 12.6}, {"step": "CO2* → CO2(g)", "times": "9", "rev-vdW-DF2": [1.55, 1.55, 0.1, 3.0, 5.0], "r²SCAN+rVV10": [1.77, 1.77, -2.2, 1.0, 3.3], "optB88-vdW": [1.54, 1.54, 0.2, 3.1, 5.1], "RPBE": [0.58, 0.58, 10.5, 11.6, 12.3], "log10_prefactor": 16.7}]}]}, "competing_reactions": {"fastest_steps_of_each_reactant_and_ligand": {"Mo(acac)3*": [{"step": "Mo(acac)3* → Mo(CH3C(O)CC(CH3)O)(acac)2* + H*", "values": "as above"}, {"step": "Mo(acac)3* → Mo(acac)2* + acac*", "rev-vdW-DF2": [-1.11, 1.02, 2.2, 4.1, 5.5], "r²SCAN+rVV10": [-1.04, 1.27, -0.5, 1.9, 3.6], "optB88-vdW": [-0.97, 0.94, 3.1, 4.8, 6.1], "RPBE": [-0.5, 1.58, -3.8, -0.8, 1.3], "bonds_at_the_saddle": "Mo–C 3.53 Å", "log10_prefactor": 13.1}, {"step": "Mo(acac)3* + O* → Mo(CH3C(O)CC(CH3)O)(acac)2* + OH*", "rev-vdW-DF2": [0.8, 1.73, -4.7, -1.7, 0.4], "r²SCAN+rVV10": [0.98, 1.79, -5.5, -2.3, -0.1], "optB88-vdW": [0.86, 1.77, -5.2, -2.1, 0.1], "RPBE": [1.15, 1.8, -5.5, -2.4, -0.1], "bonds_at_the_saddle": "C–H 1.63 Å, H–O 1.10 Å", "log10_prefactor": 13.5}, {"step": "Mo(acac)3* → Mo(acac)3(g)", "rev-vdW-DF2": [6.83, 6.83, -50.3, -37.2, -28.1], "r²SCAN+rVV10": [7.29, 7.29, -55.1, -41.2, -31.5], "optB88-vdW": [6.5, 6.5, -46.8, -34.3, -25.7], "RPBE": [1.99, 1.99, 1.3, 5.4, 8.1], "log10_prefactor": 22.8}], "H2*": [{"step": "H2* → 2 H*", "rev-vdW-DF2": [-1.01, 0.07, 12.9, 12.9, 13.0], "r²SCAN+rVV10": [-1.13, 0.05, 13.0, 13.1, 13.1], "optB88-vdW": [-0.99, 0.09, 12.7, 12.8, 12.8], "RPBE": [-0.95, 0.07, 12.9, 12.9, 12.9], "bonds_at_the_saddle": "H–H 1.02 Å", "log10_prefactor": 13.5}, {"step": "H2* → H2(g)", "values": "as above"}], "acac*": [{"step": "acac* → CH3CCHC(CH3)O* + O*", "rev-vdW-DF2": [-1.75, 0.35, 10.2, 10.7, 11.1], "r²SCAN+rVV10": [-1.87, 0.32, 10.5, 11.0, 11.3], "optB88-vdW": [-1.69, 0.42, 9.4, 10.1, 10.6], "RPBE": [-1.67, 0.46, 9.0, 9.7, 10.2], "bonds_at_the_saddle": "C–O 1.85 Å", "log10_prefactor": 13.8}, {"step": "acac* → CH3C(O)CC(CH3)O* + H*", "rev-vdW-DF2": [-0.52, 0.48, 9.3, 10.0, 10.5], "r²SCAN+rVV10": [-0.54, 0.42, 10.0, 10.6, 11.0], "optB88-vdW": [-0.47, 0.6, 8.1, 9.0, 9.6], "RPBE": [-0.58, 0.58, 8.3, 9.2, 9.8], "bonds_at_the_saddle": "C–H 1.56 Å", "log10_prefactor": 14.3}, {"step": "acac* → CH3C(CH)O* + CH3CO*", "rev-vdW-DF2": [-0.4, 0.47, 8.3, 9.2, 9.8], "r²SCAN+rVV10": [-0.48, 0.45, 8.5, 9.3, 9.8], "optB88-vdW": [-0.31, 0.49, 8.1, 9.0, 9.6], "RPBE": [-0.47, 0.41, 8.9, 9.7, 10.2], "bonds_at_the_saddle": "C–C 1.96 Å", "log10_prefactor": 13.3}]}, "the_precursor_alone": {"about": "One dose and purge of the precursor on the clean face at 400 °C, in rev-vdW-DF2's simulation.", "gases_given_off_less_taken_up_per_nm2": {"H2(g)": 7.1, "Mo(acac)3(g)": -0.76, "CH3CCC(CH3)O(g)": 0.29, "CO(g)": 0.007}, "left_on_each_nm2": {"C2*": 4.6, "O*": 4.3, "C*": 0.71}, "doubt": "For its gases to leave at 400 °C, the model's crowding has to weaken their binding: CH3CCC(CH3)O's by at least 2.1 eV. On a real face they may stay, or react in another way.", "one_of_its_routes": "Mo(acac)3(g) → Mo(s) + 21/2 H2(g) + 15/2 C2* + 6 O*", "steps": [{"step": "Mo(acac)3(g) → Mo(acac)3*", "values": "as above"}, {"step": "Mo(acac)3* → Mo(CH3C(O)CC(CH3)O)(acac)2* + H*", "values": "as above"}, {"step": "Mo(CH3C(O)CC(CH3)O)(acac)2* → Mo(acac)2* + CH3C(O)CC(CH3)O*", "values": "as above"}, {"step": "Mo(acac)2* → Mo(CH3C(O)CC(CH3)O)(acac)* + H*", "values": "as above"}, {"step": "Mo(CH3C(O)CC(CH3)O)(acac)* → Mo(acac)* + CH3C(O)CC(CH3)O*", "values": "as above"}, {"step": "Mo(acac)* → Mo(CH3C(O)CC(CH3)O)* + H*", "values": "as above"}, {"step": "Mo(CH3C(O)CC(CH3)O)* → Mo* + CH3C(O)CC(CH3)O*", "values": "as above"}, {"step": "CH3C(O)CC(CH3)O* → CH3CCC(CH3)O* + O*", "times": "3", "rev-vdW-DF2": [-1.7, 0.3, 9.8, 10.3, 10.7], "r²SCAN+rVV10": [-1.89, 0.22, 10.7, 11.1, 11.3], "optB88-vdW": [-1.67, 0.32, 9.7, 10.2, 10.6], "RPBE": [-1.64, 0.47, 8.0, 8.9, 9.4], "bonds_at_the_saddle": "C–O 1.88 Å", "log10_prefactor": 13.0}, {"step": "CH3CCC(CH3)O* → CH3CCCCH3* + O*", "times": "3", "rev-vdW-DF2": [-1.42, 0.23, 10.9, 11.2, 11.5], "r²SCAN+rVV10": [-1.5, 0.27, 10.5, 11.0, 11.3], "optB88-vdW": [-1.4, 0.22, 11.0, 11.3, 11.6], "RPBE": [-1.36, 0.24, 10.8, 11.2, 11.5], "bonds_at_the_saddle": "C–O 1.80 Å", "log10_prefactor": 13.3}, {"step": "CH3CCCCH3* → CH3CCCCH2* + H*", "times": "3", "rev-vdW-DF2": [-0.1, 0.6, 7.8, 8.7, 9.3], "r²SCAN+rVV10": [-0.15, 0.62, 7.5, 8.5, 9.1], "optB88-vdW": [-0.08, 0.67, 7.0, 8.0, 8.8], "RPBE": [-0.01, 0.68, 6.9, 8.0, 8.7], "bonds_at_the_saddle": "C–H 1.60 Å", "log10_prefactor": 13.9}, {"step": "CH3CCCCH2* → CH3CCCCH* + H*", "times": "3", "rev-vdW-DF2": [-0.72, 0.41, 9.8, 10.4, 10.7], "r²SCAN+rVV10": [-0.86, 0.34, 10.6, 11.0, 11.2], "optB88-vdW": [-0.63, 0.53, 8.5, 9.3, 9.8], "RPBE": [-0.56, 0.56, 8.2, 9.0, 9.6], "bonds_at_the_saddle": "C–H 1.46 Å", "log10_prefactor": 13.9}, {"step": "CH3CCCCH* → CH2CCCCH* + H*", "times": "3", "rev-vdW-DF2": [0.05, 0.62, 7.6, 8.5, 9.2], "r²SCAN+rVV10": [0.02, 0.64, 7.3, 8.3, 9.0], "optB88-vdW": [0.07, 0.69, 6.9, 7.9, 8.7], "RPBE": [0.15, 0.73, 6.5, 7.6, 8.4], "bonds_at_the_saddle": "C–H 1.58 Å", "log10_prefactor": 14.0}, {"step": "CH2CCCCH* → CHCCCCH* + H*", "times": "3", "rev-vdW-DF2": [-0.5, 0.52, 8.6, 9.3, 9.8], "r²SCAN+rVV10": [-0.64, 0.45, 9.3, 9.9, 10.3], "optB88-vdW": [-0.39, 0.67, 7.0, 8.0, 8.7], "RPBE": [-0.34, 0.69, 6.8, 7.8, 8.5], "bonds_at_the_saddle": "C–H 1.46 Å", "log10_prefactor": 13.8}, {"step": "CHCCCCH* → CHCCC* + CH*", "times": "3", "rev-vdW-DF2": [-0.7, 0.53, 8.0, 9.0, 9.6], "r²SCAN+rVV10": [-0.81, 0.53, 8.1, 9.0, 9.7], "optB88-vdW": [-0.76, 0.51, 8.2, 9.1, 9.7], "RPBE": [-0.75, 0.52, 8.1, 9.0, 9.7], "bonds_at_the_saddle": "C–C 1.97 Å", "log10_prefactor": 13.6}, {"step": "CHCCC* → CHC* + C2*", "times": "3", "rev-vdW-DF2": [-0.93, 0.56, 7.3, 8.3, 9.0], "r²SCAN+rVV10": [-1.02, 0.61, 6.8, 7.9, 8.7], "optB88-vdW": [-0.99, 0.56, 7.4, 8.4, 9.1], "RPBE": [-0.98, 0.57, 7.2, 8.2, 9.0], "bonds_at_the_saddle": "C–C 1.91 Å", "log10_prefactor": 13.3}, {"step": "CHC* → C2* + H*", "times": "3", "rev-vdW-DF2": [-0.15, 1.0, 3.8, 5.5, 6.6], "r²SCAN+rVV10": [-0.21, 1.02, 3.6, 5.3, 6.5], "optB88-vdW": [-0.14, 1.05, 3.3, 5.1, 6.3], "RPBE": [-0.1, 1.05, 3.3, 5.0, 6.3], "bonds_at_the_saddle": "C–H 1.39 Å", "log10_prefactor": 14.3}, {"step": "CH* → C* + H*", "times": "3", "values": "as above"}, {"step": "2 C* → C2*", "times": "3/2", "values": "as above"}, {"step": "2 H* → H2*, with no saddle by assumption", "times": "21/2", "values": "as above"}, {"step": "H2* → H2(g)", "times": "21/2", "values": "as above"}, {"step": "Mo* → Mo(s)", "values": "as above"}]}, "by_thermodynamics": {"about": "Each reactant's most favourable overall reaction by itself or with the film, whatever its rate, among the calculated solids and this network's gases, by rev-vdW-DF2's free energy at 300 °C.", "Mo(acac)3": {"reaction": "32 Mo(s) + Mo(acac)3(g) → 15 Mo2C(s) + 3 MoO2(s) + 21/2 H2(g)", "electronic energy, and free energy at 200, 300 and 400 °C with each gas at 1 bar, in eV": {"rev-vdW-DF2": [-12.75, -20.01, -20.94, -21.92], "r²SCAN+rVV10": [-10.94, -18.2, -19.13, -20.11], "optB88-vdW": [-12.51, -19.76, -20.69, -21.67], "RPBE": [-6.41, -13.66, -14.59, -15.57]}, "agreement": "The functionals agree on the sign at 300 °C, where they differ by up to 6.35 eV, or 34% of its mean size."}, "O3": {"reaction": "3/2 Mo(s) + O3(g) → 3/2 MoO2(s)", "electronic energy, and free energy at 200, 300 and 400 °C with each gas at 1 bar, in eV": {"rev-vdW-DF2": [-10.72, -9.65, -9.43, -9.23], "r²SCAN+rVV10": [-11.53, -10.45, -10.24, -10.03], "optB88-vdW": [-11.21, -10.13, -9.92, -9.71], "RPBE": [-9.26, -8.18, -7.97, -7.76]}, "agreement": "The functionals agree on the sign at 300 °C, where they differ by up to 2.27 eV, or 24% of its mean size."}, "H2": "none"}, "decomposition_in_the_gas": {"method": "Single points in Gaussian bases in our DFT code, on PBE0-D3(BJ) structures, for the single steps that a search with the learned potential OrbMol-v2 found likeliest. Saddles have transition-state theory's rates, and bonds that break without one a ceiling, from rejoining at every collision. The rates are for 10 Pa of the vapour in 100 Pa of N2, and are forward ones alone, so less is lost where the products rejoin. Surfaces, chains and routes of several steps aren't counted, and can be far faster. Against 5 measured rates of silanes' and aluminium alkyls' eliminations at high pressure, the rates were off by a mean factor of 18.1 in ωB97M-V, 19.8 in PBE0-D3(BJ) and 86.0 in r²SCAN-D4. As free-energy barriers, in ωB97M-V, 8 differences between them of over 0.2 eV (0.68 on average) were 29% off, and 100% had the right sign. So ωB97M-V missed our pass mark (tenfold, with differences under 50% off and 85% right in sign). No transition metal's rate was checked, nor the slowing at low pressure. These rates aren't in the simulation.", "Mo(acac)3": {"fastest_at_400_°C": "Mo(acac)3 → Mo(acac)2(CH3) + CH3C(O)CHCO", "log10 of a ceiling on the calculated channels' forward rate per second at 200, 300 and 400 °C": {"ωB97M-V": [-15.9, -10.6, -6.9], "PBE0-D3(BJ)": [-15.1, -9.9, -6.3], "r²SCAN-D4": [-12.6, -7.8, -4.5], "ωB97M(2)": [-15.6, -10.4, -6.7]}}, "O3": {"fastest_at_400_°C": "O3 → O2 + O", "log10 of a ceiling on the calculated channels' forward rate per second at 200, 300 and 400 °C": {"ωB97M-V": [0.5, 1.8, 2.7], "PBE0-D3(BJ)": [0.5, 1.8, 2.7], "r²SCAN-D4": [-1.4, 0.2, 1.4], "ωB97M(2)": [0.3, 1.6, 2.5], "CCSD(T)": [-1.6, 0.1, 1.3]}}, "H2": {"fastest_at_400_°C": "H2 → 2 H", "log10 of a ceiling on the calculated channels' forward rate per second at 200, 300 and 400 °C": {"ωB97M-V": [-39.8, -31.6, -25.8], "PBE0-D3(BJ)": [-38.0, -30.1, -24.5], "r²SCAN-D4": [-39.4, -31.3, -25.6], "ωB97M(2)": [-39.8, -31.6, -25.8], "CCSD(T)": [-40.2, -31.9, -26.1]}}}}, "simulated_growth": {"about": "Simulated every 25 °C. Growth is the metal's atoms a nm² in the last cycle, and counts from 0.15. It's unlimited, as in chemical vapour deposition, if it's over 30 or if a dose of the precursor by itself still deposits over a quarter as much after 200 to 1,900 s of it, on the shared steps, which lack any traps or routes that this cycle's add. That deposit may then still be changing, by tenfold or more. What one reactant deposits otherwise is named at about that share, and etching is a net loss of the metal. Such rates assume an endless supply of gas. Self-limited growth needn't be saturated, since the cycle may clear the residues that stop a reactant by itself. A window is where growth is self-limited, the metal's share of the deposit is within 9 at.% of the film's, the precursor doesn't go on depositing with its residues, and no foreign solid is named. One is named only if it's favoured at the end of every dose (in unlimited growth, of the precursor's), among the elements and the incomplete set of compounds, nearly all binary, that were calculated. The face also has to hold over one atom a nm² of each of its foreign elements, even if only in whole ligands, so a solid may be favoured within a window too. Of several, the one that gains most for each of its atoms is named, though another may be more stable. All four functionals put every checked deposition from a halide, a carbonyl or RuO4 too far uphill, by about half of its enthalpy's mean size, so a lack of growth, or etching, may be false even where they agree.", "doubt": "As the precursor lands, a ligand already lets go of much of its hold on the metal, so its binding includes that, and its first barriers aren't those of the whole molecule. Whether a search finds such a form is partly chance, and can make similar precursors' binding differ by over 2 eV. The precursor's carbon has no sink in the model's main runs, so any that stays shuts the face, and limits the growth by assumption. A lack of deposition by the precursor alone, or a window's upper end, is therefore no sign that it's stable. In the other limit, if its carbon can also become graphite with no barrier, which may be too easy, the precursor alone first goes on depositing at 625 °C in rev-vdW-DF2. Only bare C atoms and chains become graphite, so any other fragments can jam the face, and delay that by over 100 K. Near or below the simulated amounts of O*, DFT's layers rebuild the face or react, so their saturation is unsure, and a real face may go on reacting.", "rev-vdW-DF2": {"outcomes": {"50 to 325 °C": "no growth of Mo, with solid MoO2 favoured", "350 to 400 °C": "self-limited growth, with solid MoO2 favoured", "425 to 650 °C": "self-limited growth"}, "°C": [100, 150, 200, 250, 300, 350, 400], "Mo in a cycle": [0, 0, 0, 0, 0, 0.3, 1.4], "Mo from the precursor alone, with no sink for its carbon": [0, 0, 0, 0.0084, 0, 0, 0], "Mo from the precursor alone, if its residues can form solids, and its carbon graphite, with no barrier": [0, 0, 0, 0.017, 0, 0, 0], "earlier_cycles_that_did_grow_where_the_last_doesn't,_if_ten_or_more": {"325 °C": 11}, "C left in broken ligands by its first dose": [4.2, 7.9, 8.8, 10, 10], "at_325_°C_where_the_cycles_give_no_growth": {"left_on_each_nm2": {"O*": 14, "MoO(acac)*": 2.0}, "most_limiting_step": "2 OH* → H2O* + O*, in the dose and purge of H2. Its barrier on the bare face is 0.55 eV. Made ten times faster both ways, it raises the growth a few cycles later from 0.00091 to 0.037, the most of 29 tried that pile up no residue. Over the last 20 of 200 more cycles the mean growth is 0.036 with that haste, and 0.00091 without."}}, "r²SCAN+rVV10": {"outcomes": {"50 to 375 °C": "no growth of Mo, with solid MoO2 favoured", "400 to 425 °C": "self-limited growth, with solid MoO2 favoured", "450 to 650 °C": "self-limited growth"}, "°C": [100, 150, 200, 250, 300, 350, 400], "Mo in a cycle": [0, 0, 0, 0, 0, 0, 0.34], "Mo from the precursor alone, with no sink for its carbon": [0, 0, 0, 0, 0, 0, 0], "Mo from the precursor alone, if its residues can form solids, and its carbon graphite, with no barrier": [0, 0, 0, 0, 0.026, 0, 0], "earlier_cycles_that_did_grow_where_the_last_doesn't,_if_ten_or_more": {"375 °C": 10}, "C left in broken ligands by its first dose": [0.059, 3.5, 7.6, 8.1, 9.6, 10], "at_375_°C_where_the_cycles_give_no_growth": {"left_on_each_nm2": {"O*": 14, "MoO(acac)*": 1.9}, "most_limiting_step": "Mo(acac)* → Mo(CH3C(O)CC(CH3)O)* + H*, in the dose and purge of Mo(acac)3. Its barrier on the bare face is 0.60 eV. Made ten times faster both ways, it raises the growth a few cycles later from 0.047 to 0.3, the most of 37 tried that pile up no residue. Over the last 20 of 200 more cycles the mean growth is 0.38 with that haste, and 0.047 without."}}, "optB88-vdW": {"outcomes": {"50 to 350 °C": "no growth of Mo, with solid MoO2 favoured", "375 to 425 °C": "self-limited growth, with solid MoO2 favoured", "450 to 650 °C": "self-limited growth"}, "°C": [100, 150, 200, 250, 300, 350, 400], "Mo in a cycle": [0, 0, 0, 0, 0, 1.2], "Mo from the precursor alone, with no sink for its carbon": [0, 0, 0, 0.0089, 0, 0, 0], "Mo from the precursor alone, if its residues can form solids, and its carbon graphite, with no barrier": [0, 0, 0, 0.023, 0, 0, 0], "C left in broken ligands by its first dose": [4.0, 7.2, 7.9, 9.2, 10, 10], "at_350_°C_where_the_cycles_give_no_growth": {"left_on_each_nm2": {"O*": 14, "MoO(acac)*": 2.0}, "most_limiting_step": "C* + O* → CO*, in the dose and purge of O3. Its barrier on the bare face is 2.54 eV. Made ten times faster both ways, it raises the growth a few cycles later from 0.027 to 0.34, the most of 37 tried that pile up no residue. Over the last 20 of 200 more cycles the mean growth is 0.36 with that haste, and 0.00086 without."}}, "RPBE": {"outcomes": {"50 to 300 °C": "no growth of Mo, with solid Mo4O11 favoured", "350 to 650 °C": "self-limited growth"}, "°C": [100, 150, 200, 250, 300, 350, 400], "Mo in a cycle": [0, 0, 0, 0, 0, 0.8], "Mo from the precursor alone, with no sink for its carbon": [0, 0, 0, 0, 0, 0, 0], "Mo from the precursor alone, if its residues can form solids, and its carbon graphite, with no barrier": [0, 0, 0, 0, 0, 0, 0], "earlier_cycles_that_did_grow_where_the_last_doesn't,_if_ten_or_more": {"300 °C": 12}, "C left in broken ligands by its first dose": [5.3, 5.5], "at_300_°C_where_the_cycles_give_no_growth": {"left_on_each_nm2": {"O*": 14, "MoO(acac)*": 2.0}, "most_limiting_step": "2 OH* → H2O* + O*, in the dose and purge of H2. Its barrier on the bare face is 0.52 eV. Made ten times faster both ways, it raises the growth a few cycles later from 0.00033 to 0.021, the most of 32 tried that pile up no residue. Over the last 20 of 200 more cycles the mean growth is 0.047 with that haste, and 0.00033 without."}}, "rev-vdW-DF2, if every adsorbate crowds every other": {"50 to 75 °C": "no growth of Mo, with solid MoO2 favoured", "100 to 225 °C": "no growth of Mo, with solid C favoured", "250 to 650 °C": "no growth of Mo, with solid MoO2 favoured"}}, "one_simulated_cycle": {"about": "Cycle 23 of rev-vdW-DF2's simulation at 375 °C, on each nm². Only the largest amounts are given.", "doses": [{"dose": "Mo(acac)3", "gases_given_off_less_taken_up": {"H2(g)": 10, "CO(g)": 5.9, "Mo(acac)3(g)": -1.0, "CO2(g)": 0.012}, "left_after_its_purge": {"O*": 14, "C2*": 3.9, "C*": 1.4, "MoO(acac)*": 0.49}}, {"dose": "O3", "gases_given_off_less_taken_up": {"O2(g)": 22000000, "O3(g)": -15000000, "CO2(g)": 9.2, "H2(g)": 0.0051}, "left_after_its_purge": {"O*": 16, "MoO(acac)*": 0.49}}, {"dose": "H2", "gases_given_off_less_taken_up": {"H2O(g)": 1.2, "H2(g)": -1.0, "CO2(g)": 0.079, "CO(g)": 0.013}, "left_after_its_purge": {"O*": 14, "MoO(acac)*": 0.43, "C*": 0.17}}]}, "simulated_window_up_to_400_°C": {"rev-vdW-DF2": "none", "r²SCAN+rVV10": "none", "optB88-vdW": "none", "RPBE": "350 to 400 °C", "agreement": "The functionals disagree on whether there is one.", "rev-vdW-DF2, if every adsorbate crowds every other": "none", "what the precursor's own deposition leaves of each window if its carbon can also become graphite with no barrier": {"RPBE": "350 to 400 °C"}, "self-limited growth, without the window's other conditions": {"rev-vdW-DF2": "350 to 400 °C", "r²SCAN+rVV10": "400 °C", "optB88-vdW": "375 to 400 °C", "RPBE": "325 to 400 °C"}}}